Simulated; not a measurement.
{"material": "amorphous Hf₀.₆Ti₀.₄O₁.₄₅N₀.₃₆ on monolayer MoS₂", "family": "amorphous insulators on monolayer channels", "design": {"channel": "MoS2", "host": "Hf", "guest": "Ti", "share": 0.4, "nitrogen": 0.2}, "what": "one cell of amorphous Hf₀.₆Ti₀.₄O₁.₄₅N₀.₃₆", "formula": "Hf22Ti15N14O53", "method": "Quenched from the melt with the learned potential PET-MAD, which also gave the vibrations, and relaxed with its cell in r²SCAN (our DFT code). The gap with vibrations is from one snapshot, so its difference from the gap at rest is noisy. A gap is at Γ. It passes over one filled level for every 20 anions, and up to as many empty ones that are spread over fewer than ten atoms. The optical permittivity is from r²SCAN in VASP.", "check_against_measurements": {"summary": "This method failed its check, against 20 barriers for holes by photoemission on MoS₂ and WS₂ of one or more layers. A change of insulator was 1.31 eV off (root mean square), where 0.5 was allowed and predicting no change gives 1.28. The values were 1.0 eV off, and the worst, one each of TiO₂ and ZnO, 2.5 eV. Three changes of channel on silica were 0.95 eV off, against 0.57. Six conduction edges by internal photoemission were from 0.4 eV too low to 1.4 eV too high. These figures are from before hydrogen was tethered to the anions in the melt. The channel's gap, which the barrier for electrons subtracts, is unchecked, as are the density, the permittivity and the bonds.", "properties": {}}, "caveats": ["By our own rule, a cell is partly crystallised if its cations' strongest Bragg peak is over half a perfect crystal's. Glassy ones have 0.15 to 0.4 of it, and some lie between.", "The hybrid's gaps of these glasses can miss those of real films by about 2 eV either way. Silica's is 9.9 eV against a measured 8.9 (Afanas'ev and Stesmans, 2000)."], "quench_ps": 13.8, "partly_crystallised": false, "density_g_cm3": 7.215, "optical_permittivity_zz": 5.094, "gap_ev": {"r2scan": 3.041, "hse06": 4.064, "dielectric_dependent_pbe0": 4.36, "dielectric_dependent_pbe0_with_vibrations": 3.993}, "cations": {"Hf": {"anions_around": 6.273, "median_bond_angstrom": 2.122}, "Ti": {"anions_around": 5.467, "median_bond_angstrom": 1.931}}, "largest_force_left_ev_angstrom": 0.053, "structure_from_learned_potential": {"lattice_angstrom": [[10.915, 0.0, 0.0], [0.0, 10.915, 0.0], [0.0, 0.0, 10.915]], "sites_fractional": [["O", 0.245, 0.1454, 0.9976], ["Hf", 0.3596, 0.5772, 0.2451], ["Hf", 0.1519, 0.2729, 0.6446], ["O", 0.6296, 0.5291, 0.9914], ["Hf", 0.7739, 0.9358, 0.7929], ["O", 0.4835, 0.9651, 0.4732], ["O", 0.6625, 0.784, 0.1979], ["Hf", 0.7976, 0.5205, 0.6471], ["O", 0.8835, 0.8163, 0.8972], ["O", 0.29, 0.5107, 0.4151], ["Hf", 0.3107, 0.3102, 0.0572], ["O", 0.77, 0.0112, 0.97], ["N", 0.7234, 0.3055, 0.9592], ["O", 0.6739, 0.5617, 0.2261], ["Ti", 0.1099, 0.5571, 0.4925], ["Hf", 0.6454, 0.9428, 0.1044], ["O", 0.4236, 0.4772, 0.6873], ["O", 0.8872, 0.7147, 0.6629], ["Hf", 0.8265, 0.1488, 0.2452], ["O", 0.2374, 0.5879, 0.6265], ["O", 0.3675, 0.4449, 0.9253], ["Hf", 0.3359, 0.0445, 0.578], ["O", 0.5349, 0.4694, 0.4782], ["O", 0.0308, 0.0416, 0.9399], ["N", 0.3403, 0.9295, 0.7248], ["O", 0.6397, 0.1003, 0.208], ["O", 0.4288, 0.7239, 0.5933], ["O", 0.1814, 0.1008, 0.69], ["O", 0.337, 0.248, 0.5732], ["O", 0.832, 0.9676, 0.1849], ["Ti", 0.5817, 0.6673, 0.0844], ["Ti", 0.842, 0.1957, 0.9277], ["Ti", 0.6873, 0.4298, 0.3918], ["O", 0.8871, 0.7475, 0.3279], ["O", 0.0088, 0.9591, 0.4267], ["N", 0.6189, 0.1436, 0.5897], ["O", 0.2315, 0.1161, 0.4107], ["Ti", 0.9807, 0.7109, 0.8043], ["O", 0.4382, 0.6985, 0.3617], ["Hf", 0.5618, 0.375, 0.8791], ["O", 0.9573, 0.2282, 0.3446], ["O", 0.3692, 0.1686, 0.2009], ["N", 0.2797, 0.8878, 0.9711], ["N", 0.5025, 0.2414, 0.3953], ["O", 0.4946, 0.2801, 0.0314], ["Ti", 0.3972, 0.8618, 0.3564], ["Hf", 0.8121, 0.1427, 0.5885], ["O", 0.9636, 0.2923, 0.8457], ["Ti", 0.4062, 0.5645, 0.5392], ["Hf", 0.3447, 0.0031, 0.1079], ["Hf", 0.5269, 0.3056, 0.6079], ["O", 0.7951, 0.122, 0.7728], ["Ti", 0.5937, 0.0954, 0.435], ["Ti", 0.0298, 0.4367, 0.8804], ["N", 0.781, 0.3442, 0.5053], ["Hf", 0.2977, 0.2832, 0.3652], ["O", 0.4809, 0.9325, 0.2238], ["O", 0.1365, 0.3787, 0.006], ["Ti", 0.9575, 0.3459, 0.4571], ["Ti", 0.7362, 0.7021, 0.3332], ["N", 0.082, 0.7167, 0.5031], ["N", 0.6055, 0.8815, 0.7413], ["O", 0.6651, 0.4027, 0.7174], ["N", 0.922, 0.2143, 0.0909], ["Ti", 0.1516, 0.9783, 0.3549], ["Hf", 0.1794, 0.9785, 0.835], ["O", 0.9322, 0.4888, 0.06], ["O", 0.9823, 0.4858, 0.5831], ["Hf", 0.5448, 0.2542, 0.208], ["O", 0.088, 0.0282, 0.1818], ["O", 0.1682, 0.4043, 0.769], ["Hf", 0.9536, 0.921, 0.0533], ["Hf", 0.0688, 0.4503, 0.1777], ["O", 0.9789, 0.2292, 0.594], ["Hf", 0.7609, 0.435, 0.0904], ["Hf", 0.2262, 0.7111, 0.0108], ["Hf", 0.232, 0.7788, 0.6265], ["O", 0.9057, 0.5395, 0.8111], ["O", 0.7657, 0.0817, 0.415], ["N", 0.4145, 0.6708, 0.0954], ["O", 0.4806, 0.2546, 0.7756], ["Hf", 0.4516, 0.8588, 0.8652], ["O", 0.147, 0.3443, 0.4767], ["N", 0.2594, 0.8978, 0.479], ["Ti", 0.2986, 0.5297, 0.7974], ["N", 0.721, 0.3283, 0.2443], ["N", 0.172, 0.2927, 0.2096], ["O", 0.0647, 0.781, 0.0635], ["O", 0.0116, 0.4852, 0.3484], ["Hf", 0.9163, 0.8196, 0.5018], ["O", 0.4021, 0.4017, 0.2181], ["O", 0.6056, 0.7938, 0.9756], ["O", 0.7638, 0.5703, 0.4522], ["O", 0.1927, 0.5855, 0.1674], ["Ti", 0.5971, 0.7781, 0.6088], ["O", 0.7073, 0.8037, 0.4733], ["O", 0.1293, 0.6049, 0.8839], ["Ti", 0.0868, 0.1734, 0.0963], ["O", 0.8555, 0.9585, 0.6237], ["O", 0.6573, 0.6406, 0.6653], ["O", 0.4938, 0.9983, 0.9944], ["O", 0.2631, 0.8873, 0.2452], ["O", 0.3488, 0.6888, 0.8423], ["N", 0.1019, 0.8269, 0.7567]]}, "structure_after_r2scan": {"lattice_angstrom": [[10.755, -0.003, -0.109], [-0.003, 11.147, -0.221], [-0.109, -0.221, 10.926]], "sites_fractional": [["O", 0.2427, 0.1477, 0.0001], ["Hf", 0.3739, 0.577, 0.251], ["Hf", 0.1658, 0.2737, 0.6409], ["O", 0.628, 0.5287, 0.9843], ["Hf", 0.78, 0.9366, 0.7909], ["O", 0.4836, 0.9776, 0.4655], ["O", 0.6687, 0.7812, 0.1936], ["Hf", 0.7934, 0.5193, 0.6456], ["O", 0.8859, 0.8171, 0.8948], ["O", 0.2869, 0.5384, 0.4164], ["Hf", 0.3069, 0.3157, 0.0557], ["O", 0.7673, 0.0096, 0.9677], ["N", 0.7149, 0.3041, 0.9694], ["O", 0.6491, 0.5617, 0.2185], ["Ti", 0.1075, 0.5599, 0.4912], ["Hf", 0.6496, 0.9378, 0.1048], ["O", 0.41, 0.4688, 0.6926], ["O", 0.8827, 0.7163, 0.6598], ["Hf", 0.829, 0.1497, 0.2446], ["O", 0.2289, 0.5928, 0.6355], ["O", 0.3647, 0.4449, 0.9259], ["Hf", 0.3386, 0.0393, 0.5806], ["O", 0.5252, 0.4683, 0.4864], ["O", 0.0303, 0.0351, 0.9365], ["N", 0.341, 0.9272, 0.7227], ["O", 0.642, 0.1025, 0.2025], ["O", 0.4264, 0.7195, 0.5948], ["O", 0.1893, 0.1059, 0.6934], ["O", 0.3454, 0.2398, 0.5626], ["O", 0.8346, 0.9675, 0.1835], ["Ti", 0.5799, 0.6677, 0.0785], ["Ti", 0.8345, 0.196, 0.9315], ["Ti", 0.6792, 0.4156, 0.3964], ["O", 0.876, 0.7299, 0.3318], ["O", 0.0051, 0.9476, 0.4171], ["N", 0.6267, 0.1475, 0.5884], ["O", 0.2268, 0.112, 0.4068], ["Ti", 0.9814, 0.713, 0.7995], ["O", 0.46, 0.7118, 0.3561], ["Hf", 0.5547, 0.3728, 0.8798], ["O", 0.962, 0.2255, 0.3477], ["O", 0.3725, 0.1676, 0.2056], ["N", 0.278, 0.8892, 0.9689], ["N", 0.5207, 0.2535, 0.3913], ["O", 0.4864, 0.2767, 0.0258], ["Ti", 0.4049, 0.865, 0.3503], ["Hf", 0.8218, 0.1392, 0.5914], ["O", 0.9495, 0.2993, 0.8554], ["Ti", 0.399, 0.5588, 0.5536], ["Hf", 0.3456, 0.0041, 0.1086], ["Hf", 0.532, 0.307, 0.6074], ["O", 0.8002, 0.119, 0.7736], ["Ti", 0.5992, 0.102, 0.4312], ["Ti", 0.0235, 0.4382, 0.8815], ["N", 0.7821, 0.346, 0.511], ["Hf", 0.301, 0.2688, 0.3623], ["O", 0.487, 0.9342, 0.2201], ["O", 0.1368, 0.3888, 0.006], ["Ti", 0.96, 0.3469, 0.459], ["Ti", 0.7197, 0.6945, 0.3344], ["N", 0.0815, 0.7174, 0.5006], ["N", 0.6087, 0.8793, 0.7397], ["O", 0.6617, 0.4054, 0.7223], ["N", 0.922, 0.204, 0.0905], ["Ti", 0.1519, 0.9695, 0.3542], ["Hf", 0.1803, 0.9812, 0.8324], ["O", 0.928, 0.4896, 0.0636], ["O", 0.9779, 0.4916, 0.5781], ["Hf", 0.5491, 0.2538, 0.1989], ["O", 0.0937, 0.0272, 0.1804], ["O", 0.159, 0.4045, 0.7683], ["Hf", 0.9575, 0.9219, 0.0525], ["Hf", 0.0729, 0.4565, 0.1779], ["O", 0.9873, 0.2352, 0.5948], ["Hf", 0.7546, 0.4419, 0.0937], ["Hf", 0.2288, 0.7175, 0.0202], ["Hf", 0.2318, 0.7795, 0.6228], ["O", 0.9068, 0.544, 0.8066], ["O", 0.7714, 0.0829, 0.4137], ["N", 0.4128, 0.6723, 0.1001], ["O", 0.4786, 0.2519, 0.7688], ["Hf", 0.452, 0.8587, 0.8659], ["O", 0.157, 0.3497, 0.4778], ["N", 0.2622, 0.8962, 0.4764], ["Ti", 0.29, 0.5352, 0.8059], ["N", 0.7251, 0.332, 0.2433], ["N", 0.1713, 0.2959, 0.2074], ["O", 0.065, 0.7834, 0.0732], ["O", 0.0113, 0.4783, 0.348], ["Hf", 0.9133, 0.8157, 0.4988], ["O", 0.4027, 0.4003, 0.2188], ["O", 0.603, 0.7934, 0.9739], ["O", 0.7464, 0.5634, 0.4489], ["O", 0.2006, 0.586, 0.1743], ["Ti", 0.5977, 0.7698, 0.6108], ["O", 0.7038, 0.799, 0.4765], ["O", 0.1332, 0.6081, 0.8894], ["Ti", 0.0899, 0.1694, 0.1026], ["O", 0.8593, 0.9595, 0.6203], ["O", 0.653, 0.6361, 0.6706], ["O", 0.4941, 0.9976, 0.9955], ["O", 0.2672, 0.886, 0.2397], ["O", 0.3551, 0.6879, 0.8488], ["N", 0.1008, 0.8285, 0.7538]]}, "run_times": ["r²SCAN and HSE06 on the channel in our DFT code, 2 runs (3 to 12 atoms): 8 to 30 s each on 16 vCPUs (AMD EPYC, Intel Xeon).", "melt, quench and vibrations of the glass with PET-MAD, 6 runs (104 atoms): 2,170 to 2,314 s each on 4 vCPUs (AMD EPYC).", "r²SCAN relaxation of the glass in our DFT code, 6 runs (104 atoms): 270 to 651 s each on 16 vCPUs (AMD EPYC, Intel Xeon).", "levels of the glass in our DFT code, once with HSE06 and twice with dielectric-dependent PBE0, 6 runs (104 atoms): 491 to 787 s each on 16 vCPUs (AMD EPYC).", "melt and quench of the film with PET-MAD, 16 runs (124 atoms): 1,857 to 2,975 s each on 4 vCPUs (AMD EPYC).", "relaxation of the sheet on the film with PET-MAD and D3, 16 runs (160 atoms): 439 to 855 s each on 4 vCPUs (AMD EPYC).", "r²SCAN+rVV10 relaxation of the stack in our DFT code, 16 runs (160 atoms): 104 to 198 s each on 16 vCPUs (AMD EPYC, Intel Xeon)."]}